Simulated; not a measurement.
{"formula": "Rb2SrPuO4", "space_group": "P2/m", "property": "refractive index and optical absorption", "method": {"name": "r²SCAN by independent particles, moved to HSE06's gap, without excitons, local fields, phonons or spin–orbit coupling", "program": "dft", "known_error": "We have no test on magnets, and in our tests on 54 other crystals with direct gaps over 1.2 eV, it missed the refractive index measured below the gap by 3% on average."}, "notes": ["Spin–orbit coupling, which is left out, splits a partly filled f shell, and may change the gap and this spectrum markedly.", "The onsets share the error of HSE06's gap. We have no test on such magnets, and in our tests on four magnetic dioxides of actinides HSE06 missed the measured gap by 0.3 eV on average.", "The remaining notes are on the crystal's structure and ground state.", "A partly filled 5f shell has several states in r²SCAN, and a calculation can end in one that is up to 0.1 eV per atom above the lowest, with another gap and another ranking of the magnetic orders.", "r²SCAN puts the filled 5f levels of plutonium too high and the empty ones too low, so the real gap may be much wider than r²SCAN's, as it was by 1.5 to 2 eV in our tests of three dioxides.", "With spin–orbit coupling a gap in r²SCAN is usually too narrow, so it needn't be nearer the real one than the gap without.", "r²SCAN can choose the wrong magnetic order, or give one to a crystal that really has none."], "caution": "Some of these results are doubtful; see the notes after them.", "structure": {"cell": {"a": 6.295, "b": 3.631, "c": 6.836, "beta": 108.21}, "sites": [["Rb", "1a", 0, 0, 0], ["Rb", "1e", 0.5, 0.5, 0], ["Sr", "1f", 0, 0.5, 0.5], ["Pu", "1g", 0.5, 0, 0.5], ["O", "2m", 0.2674, 0, 0.6778], ["O", "2n", 0.2946, 0.5, 0.3181]], "relaxed_in": "r²SCAN", "starting_structure": "a calculated one from the Alexandria database"}, "values": {"refractive_index_at_long_wavelengths": 1.83, "electronic_permittivity": 3.34, "refractive_index_at_589_nm": 1.86, "refractive_index_at_589_nm_by_polarisation": {"at 41° from c": 1.78, "along b": 1.88, "at 23° from a": 1.92}, "birefringence_at_long_wavelengths": 0.126, "birefringence_at_589_nm": 0.141, "abbe_number": 34, "onset_of_direct_absorption_at_1_per_μm_eV": 3.47, "onset_above_band_gap_eV": 0.13, "onset_of_direct_absorption_at_10_per_μm_eV": 5.19, "direct_absorption_at_589_nm_per_μm": 0, "efficiency_of_an_ideal_solar_cell_0.5_μm_thick_by_direct_absorption_percent": 1.1}, "ground_state": {"method": "r²SCAN", "program": "dft", "energy_above_hull_meV_per_atom": 0, "magnetic_order": "antiferromagnetic"}, "notes_on_the_results": {"notes": ["Every transition is moved up by 1.97 eV, which makes the least direct gap 3.45 eV, as in HSE06. The band gap in HSE06 is 3.33 eV, and without phonons nothing is absorbed between the two.", "The transition across r²SCAN's least direct gap is forbidden or nearly so: its Kane energy 2|p|²/m is under 0.01 eV. No transition at that point up to 3.0 eV higher has a mean Kane energy of 1 eV.", "Some polarisation reaches 1 per μm at 3.45 eV, and at 3.56 eV all of them do, a spread of 0.11 eV. The first polarisation lies at 31° from a and the last along b, 90° apart.", "Up to 10 eV, the mean ε₂, smoothed by 0.1 eV, has peaks of 1.5 at 5.7 eV, 3.7 at 7.1 eV and 2.7 at 8.1 eV.", "The shift exceeds the gap that it corrects, so the strength of the absorption near the edge is uncertain. Where that absorption is strong, the index is uncertain too, even at long wavelengths. In a magnet one shift for all transitions is crude, and those within an ion's own shell, which colour many such crystals, are missing. With Pu, spin–orbit coupling could lower the edge by anything from almost nothing to about 1.2 eV, and no value from this spectrum is corrected for that. If p, d or f levels of Pu form a band edge, spin–orbit coupling mixes them, which can brighten a weak or forbidden transition, though not one that parity forbids, and can shrink the spread between polarisations. r²SCAN misplaces the f levels of Pu, so the transitions from or to them are unreliable.", "The remaining notes are on the crystal's structure and ground state.", "The ground state's moments on plutonium are the spins alone, without the orbital moments that spin–orbit coupling brings. The real moments on plutonium, and their order, may be quite different, or they may vanish."]}, "run_times": {"this_property": ["HSE06 single point with band energies, 2 runs (16 atoms, 3×3×3 k-mesh, bands at 5 k-points, spin-polarised): 4.2 to 5.5 min each on 16 vCPUs.", "PBEsol+U single point, 2 runs (16 atoms, 2×2×2 k-mesh, spin-polarised): 7 to 18 s each on 4 vCPUs.", "PBEsol+U search for the lowest filling of the orbitals (16 atoms, 2×2×2 k-mesh, spin-polarised, light settings): 35 s on 4 vCPUs (AMD EPYC).", "r²SCAN single point with independent-particle optics, 2 runs (16 atoms, 5×5×5 k-mesh, spin-polarised): 56 s (1 k-point for the optics, 57 empty bands) and 5.1 min (93 empty bands, k·p interpolation between the k-points) on 16 vCPUs.", "Together these used 4.3 vCPU-hours."]}}